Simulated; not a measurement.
{"material": "amorphous As₃₆Se₆₄", "family": "selector and phase-change alloys", "design": {"base": "Se", "second": "As", "second_percent": 36, "third": null, "third_percent": 0, "fourth": null, "fourth_percent": 0}, "nominal_atomic_percent": {"As": 36.0, "Se": 64.0}, "method": "One cell of this glass, which learned potentials quenched from the melt and DFT then relaxed. One cell's values scatter about the glass's. The melts were cooled under a load, which was chosen to bring six trial glasses near their measured densities. So fast a quench leaves more disorder than a real glass has, and the composition may really crystallise or unmix. VASP then calculated the cells in r²SCAN+rVV10 at one k-point, without spin. A cell counts as relaxed if no force is over 0.15 eV/Å. A learned potential proposes how the ions follow a strain or a field, and directions in which it slides are pinned. That can leave one cell's modulus a fifth too high. The moduli are Voigt's averages, an upper bound. Neighbours are counted within 0.4 Å of the sum of their covalent radii but not across four-membered rings, and their means are over the atoms. The mean bond length averages each kind of bond's median. The formation energy is from the elements' crystals and molecules, whose runs had their own cutoff and k-meshes, with no correction. The electrons' responses are plain r²SCAN's. The spectrum is of independent electrons on a finer mesh, with the empty bands raised by HSE06's shift. Tauc's line is fitted where α is 100,000 to 400,000 per cm. The index is at 1550 nm, from that spectrum alone. The index leaves out the defects' absorption, below the Tauc gap or under 0.25 eV in r²SCAN. A nearly gapless cell's index can be a fifth from the others'.", "check_against_measurements": {"summary": "Against measurements on chalcogenide films and glasses, this method's mean error, and its root-mean-square error in a change, were: density 3% low and 4% (32 cases, and 1 with no value); Young's modulus 14% low and 20% (32 cases); index 7% high and 11% (18 cases); dielectric constant κ 4% high and 24% (8 cases, and 2 with no value); Tauc gap 22% low and 29% (27 cases). Over amorphous materials of all sorts, they were 1% high and 2% for 50 bond lengths, and 1% high and 13% for 53 coordination numbers. Between like materials the Tauc gap did no better than predicting no change. There were too few cases to judge dielectric constant κ. No formation energy or thermal conductivity was compared.", "properties": {"density": {"bar": "met", "least_change_taken_as_resolved": "10%"}, "Young's modulus": {"bar": "missed, with an error in a change of 20%, against a bar of 13% and 44% for predicting no change", "least_change_taken_as_resolved": "22%"}, "refractive index": {"bar": "missed, with an error in a change of 11%, against a bar of 3.5% and 22% for predicting no change", "least_change_taken_as_resolved": "13%"}, "mean bond length": {"bar": "missed, with an error in a change of 2.7% among films, against a bar of 2% and 22% for predicting no change", "least_change_taken_as_resolved": "4%"}, "mean coordination number": {"bar": "missed, with an error in a change of 13% (15% among films), against a bar of 10% and 69% for predicting no change", "least_change_taken_as_resolved": "17%"}}, "failed": {"Tauc gap, between like materials": "an error in a change of 29%, against a bar of 9% and 24% for predicting no change"}}, "atoms_in_the_cell": {"As": 36, "Se": 64}, "density_g_per_cm3": 4.367, "youngs_modulus_gpa": 13.141, "mean_coordination": 2.36, "mean_bond_length_angstrom": 2.416, "formation_energy_ev_per_atom": -0.028, "static_dielectric_constant": 9.012, "refractive_index": 2.743, "tauc_gap_ev": 1.628, "bulk_modulus_gpa": 12.091, "shear_modulus_gpa": 4.982, "electronic_dielectric_constant": 7.312, "hse06_gap_between_levels_at_gamma_ev": 1.719, "failures": [], "structure_from_the_learned_potential": {"cubic_cell_side_angstrom": 14.289, "positions_angstrom": {"As": [[0.517, 10.372, 3.056], [11.796, 8.023, 7.696], [8.542, 9.775, 6.821], [5.232, 13.17, 12.592], [13.193, 3.713, 10.463], [11.581, 11.213, 2.05], [6.599, 1.433, 10.871], [3.487, 11.738, 3.497], [7.765, 10.32, 12.569], [4.118, 12.216, 7.304], [8.404, 13.843, 13.511], [2.971, 5.234, 1.179], [5.528, 7.33, 11.963], [9.65, 5.135, 1.963], [6.694, 5.822, 9.274], [6.555, 4.315, 2.317], [9.928, 8.392, 3.707], [11.767, 6.348, 11.764], [4.359, 2.164, 0.127], [0.777, 10.852, 10.431], [12.07, 14.127, 12.839], [0.998, 13.825, 3.182], [4.761, 9.077, 8.917], [3.239, 4.87, 3.643], [12.042, 12.488, 4.169], [7.066, 0.698, 2.739], [2.376, 14.006, 9.658], [10.104, 9.294, 10.422], [7.953, 13.44, 7.342], [9.588, 4.939, 7.118], [0.64, 1.354, 5.803], [3.396, 10.119, 13.89], [3.523, 8.374, 2.695], [2.683, 7.783, 9.518], [13.831, 5.071, 14.284], [9.702, 14.084, 10.29]], "Se": [[6.548, 5.448, 13.103], [3.654, 6.139, 11.011], [8.321, 4.547, 3.904], [12.593, 3.622, 1.512], [14.197, 9.927, 12.49], [1.857, 1.691, 3.768], [0.826, 6.23, 1.673], [11.917, 0.683, 10.579], [10.936, 9.939, 6.466], [11.336, 6.259, 6.114], [2.467, 2.24, 7.066], [6.354, 3.858, 7.875], [11.535, 2.305, 6.014], [11.489, 11.208, 11.043], [12.991, 0.073, 2.875], [7.997, 10.434, 10.162], [0.463, 6.108, 7.09], [3.951, 13.199, 1.602], [11.025, 3.234, 8.096], [1.32, 1.849, 9.086], [11.286, 3.975, 11.872], [14.02, 8.354, 6.799], [8.552, 1.807, 9.564], [4.997, 8.339, 14.112], [8.942, 7.409, 1.726], [12.249, 6.846, 14.063], [5.068, 2.536, 9.304], [9.139, 0.6, 3.964], [10.197, 13.159, 8.133], [5.902, 7.378, 7.624], [2.18, 3.008, 0.725], [13.919, 11.338, 5.081], [5.178, 10.073, 3.219], [9.126, 6.139, 9.143], [13.624, 1.507, 13.708], [2.738, 6.449, 7.498], [12.828, 9.186, 2.342], [4.976, 3.195, 3.732], [7.557, 13.089, 1.369], [1.821, 8.606, 12.916], [6.071, 13.387, 10.36], [7.498, 2.388, 1.087], [4.054, 11.221, 11.818], [9.389, 10.514, 2.744], [9.56, 11.731, 13.363], [8.156, 1.189, 5.999], [3.786, 9.87, 6.86], [0.774, 13.138, 11.222], [4.704, 6.766, 4.015], [1.69, 8.667, 4.272], [11.79, 5.222, 3.039], [4.468, 13.203, 5.122], [13.954, 6.002, 10.843], [1.716, 13.629, 0.907], [13.556, 3.296, 5.417], [12.982, 10.872, 9.205], [0.481, 2.362, 11.87], [1.778, 12.711, 7.721], [8.075, 11.813, 5.573], [5.058, 3.673, 12.596], [9.358, 8.482, 12.592], [7.945, 8.22, 5.092], [10.284, 0.979, 14.026], [3.593, 0.778, 12.549]]}}, "structure_relaxed_by_dft": {"cubic_cell_side_angstrom": 14.338, "positions_angstrom": {"As": [[0.602, 10.062, 3.118], [11.886, 8.028, 7.671], [8.73, 9.859, 6.727], [5.164, 13.387, 12.692], [13.287, 3.949, 10.452], [11.875, 10.876, 2.128], [6.69, 1.462, 10.871], [3.507, 11.697, 3.561], [7.717, 10.492, 12.529], [4.015, 12.255, 7.399], [8.396, 13.917, 13.645], [2.938, 5.302, 1.251], [5.522, 7.397, 12.003], [9.53, 4.992, 1.958], [6.811, 5.901, 9.314], [6.467, 4.203, 2.333], [9.842, 8.206, 3.547], [11.717, 6.541, 11.892], [4.272, 2.241, 0.106], [0.742, 10.944, 10.47], [12.088, 14.241, 12.841], [1.028, 13.901, 3.131], [4.754, 9.15, 9.101], [3.211, 4.86, 3.735], [12.241, 12.376, 4.164], [7.123, 0.589, 2.847], [2.252, 14.13, 9.64], [10.076, 9.368, 10.445], [8.064, 13.369, 7.267], [9.69, 4.951, 7.101], [0.605, 1.43, 5.703], [3.386, 10.193, 14.023], [3.712, 8.335, 2.828], [2.702, 7.782, 9.642], [13.813, 5.206, 14.318], [9.749, 14.093, 10.269]], "Se": [[6.642, 5.547, 13.154], [3.645, 6.148, 11.195], [8.23, 4.405, 3.931], [12.599, 3.698, 1.47], [14.262, 10.031, 12.559], [1.7, 1.826, 3.589], [0.8, 6.372, 1.633], [11.899, 0.809, 10.603], [11.123, 9.888, 6.281], [11.486, 6.22, 6.11], [2.448, 2.225, 7.019], [6.43, 3.949, 7.896], [11.551, 2.33, 6.016], [11.499, 11.28, 11.069], [13.025, 14.226, 2.734], [8.007, 10.592, 10.128], [0.554, 6.09, 7.237], [4.027, 13.182, 1.67], [11.057, 3.221, 8.124], [1.183, 1.92, 8.987], [11.4, 4.124, 11.904], [14.16, 8.352, 6.91], [8.548, 1.705, 9.407], [5.036, 8.422, 14.164], [8.665, 7.22, 1.69], [12.226, 7.003, 14.178], [5.133, 2.717, 9.389], [9.255, 0.578, 3.962], [10.293, 13.122, 8.133], [5.982, 7.549, 7.751], [2.092, 3.172, 0.561], [14.222, 11.403, 5.043], [5.277, 10.072, 3.494], [9.213, 6.255, 9.07], [13.672, 1.562, 13.694], [2.838, 6.51, 7.587], [12.885, 8.832, 2.89], [4.828, 3.066, 3.674], [7.612, 13.05, 1.446], [1.841, 8.72, 12.903], [6.052, 13.496, 10.457], [7.392, 2.246, 1.125], [3.945, 11.419, 12.0], [9.56, 10.385, 2.584], [9.56, 11.815, 13.394], [8.319, 1.141, 6.03], [3.72, 9.893, 7.032], [0.702, 13.236, 11.259], [4.859, 6.624, 4.07], [1.872, 8.508, 4.421], [11.67, 5.169, 3.043], [4.436, 13.185, 5.209], [13.853, 6.309, 10.82], [1.802, 13.507, 0.888], [13.569, 3.385, 5.477], [12.995, 10.936, 9.237], [0.442, 2.408, 11.816], [1.668, 12.763, 7.75], [8.425, 11.877, 5.403], [5.2, 3.747, 12.685], [9.254, 8.598, 12.598], [7.987, 8.232, 5.11], [10.306, 1.003, 14.08], [3.581, 0.967, 12.481]]}}, "run_times": ["melt and quench on a learned NEP in LAMMPS, and an anneal on PET-MAD-S 1.6, 6 runs (100 atoms): 827 to 885 s each on 4 vCPUs (AMD EPYC, Intel Xeon).", "r²SCAN+rVV10 relaxation in VASP, 6 runs (100 atoms): 486 to 1,568 s each on 16 vCPUs (AMD EPYC).", "r²SCAN response to a field in VASP, 4 runs (100 atoms): 965 to 2,061 s each on 16 vCPUs (AMD EPYC).", "r²SCAN+rVV10 force constants in VASP, 4 runs (100 atoms): 371 to 847 s each on 16 vCPUs (AMD EPYC, Intel Xeon).", "r²SCAN+rVV10 elastic constants in VASP, 6 runs (100 atoms): 605 to 753 s each on 16 vCPUs (AMD EPYC, Intel Xeon).", "HSE06 levels in VASP, 4 runs (100 atoms): 133 to 297 s each on 16 vCPUs (AMD EPYC).", "r²SCAN optical spectrum in VASP, 4 runs (100 atoms): 310 to 749 s each on 16 vCPUs (AMD EPYC, Intel Xeon)."]}